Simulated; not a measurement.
{"title": "Selective deposition: binding and first reactions of SiMe₂(tBu)(NMe₂) [(tert-butyl)(dimethylamino)dimethylsilane] on bare Cu(111)", "notation": "A star marks what is bound to the surface. Me is methyl, tBu is tert-butyl and NMe₂ is dimethylamido.", "series": [{"series": "Selective deposition: SiMe₂(tBu)(NMe₂) [(tert-butyl)(dimethylamino)dimethylsilane] on each surface", "what_changes": "the surface"}, {"series": "Selective deposition: each inhibitor on bare Cu(111)", "what_changes": "the inhibitor"}], "method": {"slab": "The slab was cut from the bulk crystal, with 4 atomic layers. The lowest 2 are held at the bulk's places. For this record DFT relaxed all but the 32 held atoms of the slab's 64 (Cu₆₄), in a periodic cell of 10.07 by 10.07 Å at 120° (0.88 nm²) that is 27.5 Å high.", "dft": "Plane-wave PAW DFT, with a cutoff of 510 eV (around which the plane waves fade out), a 4×4 mesh of k-points shifted from Γ by 0.5 and 0.5 of a step, Gaussian smearing of 0.2 eV and a dipole correction. Each gas is one molecule in a box, at the same cutoff. Structures were converged on r²SCAN+rVV10's own forces, to 0.03 eV/Å unless a doubt says otherwise, by our optimiser, in which a learned potential only chooses the next point. Each energy is then a single point with a search for lower electronic states, magnetic ones included. The values in optB88-vdW, rev-vdW-DF2 and RPBE are such single points on r²SCAN+rVV10's structures, and not those methods' own minima or saddles. RPBE has no dispersion term, so can put a state that dispersion binds, as it does a large adsorbed molecule, far too high.", "search_for_poses": "Poses of the whole molecule were proposed by the learned potential PET-MAD-S 1.6.0 and another learned potential, from 240 starts and by brief heating. DFT relaxed 6 of the lowest. The bound state is the lowest that stayed whole, of those and of the reactions' own starts, and a lower one may exist.", "search_for_reactions": "The sorts of reaction were chosen by rule, from the molecule's groups and the face's sites. Each was searched with the potential PET-MAD (PET-MAD-S 1.6, learned from r²SCAN without spin), with D3(BJ) added, from many docked starts at a few sites of each kind and from the lowest poses, by climbing from half-made bonds and by driving them. DFT followed the likeliest paths of the likeliest sorts, going by their tops and by how firmly their products are held. A product is its own path's, and a lower one may lie at another site. A saddle has a negative curvature in DFT, and was followed down on both sides. No barrier was searched for between the gas, the bound state and a path's own start. A lower path, or another reaction altogether, may exist.", "warnings": "The optimiser's points go through the program's interface for dynamics, which can warn of a trajectory's energy whenever the search jumps to an unrelated structure. A real change of electronic state at a given structure shows against its single point, and is then listed as a doubt.", "states": "All of these are r²SCAN+rVV10's, unless a key names another method. An atom's number is its place in the cell, and a bonded neighbour is any atom within about 1.3 times the sum of the covalent radii, which at a saddle can be a mere contact. Energies count from the surface before the step, with any arriving gas far away. An imaginary wavenumber is from DFT's curvature along a direction that the optimiser's model gave, so its size is a lower limit. Where a molecule has no bound empty level, its LUMO is a state of its box. A d band's centre is taken from 10 eV below the Fermi level to 5 eV above. The dipole is the whole cell's, and is positive where its positive end is on top. Lists of vibrations hold the other atoms still, and so can give a smaller imaginary one. Positions are those of the molecule and the atoms that hold it, with the vacuum along +z."}, "known_errors": ["This method's transition states missed our check against measurements: r²SCAN+rVV10 put 18 of 19, mostly of small molecules on silicon and metals, lower against the gas than experiments do, and was off by 0.38 eV on average (76% of their mean size, or 3.7 decades in a rate at 250 °C), and rev-vdW-DF2 by 0.30 eV (59%). A second check judged r²SCAN+rVV10's mean errors by pass marks that we fixed beforehand. Its measurements are mostly of small molecules, and its desorptions mostly of weakly bound ones, near 200 K. The 55 free-energy barriers to desorption from metals were 22% off, mostly too high, which passes, but is no better than guessing one value for all (rev-vdW-DF2 was 30% off, mostly too low, and misses). Without Au and Ag r²SCAN+rVV10's error is 32%, which would miss. The 31 on bare oxides and graphite were 18% off, which passes (rev-vdW-DF2 was 29% off, and misses). The 20 prefactors of desorption were 1.5 decades off, mostly too high, which only just passes, but is no better than guessing one value for all. The 16 free-energy barriers to a first reaction on metals were 26% off, mostly too low, which misses (rev-vdW-DF2 was 26% off, mostly too low, and misses). The 14 free-energy barriers to a layer's decomposition on metals were 51% off, mostly too high, which misses, and is no better than guessing one value for all (rev-vdW-DF2 was 50% off, and misses). The worst was four times too high, in a perfect layer that left its fragments no free site, and 3 more layers gave no value. The 10 chances that a precursor reacts at a collision were 4.2 decades off, too high in 8, which misses, and is no better than guessing one value for all (rev-vdW-DF2 was 4.0 decades off, too high in 8, and misses). About half of those references are our estimates from the dose that saturates a face, whereas the calculation is for its best site. The 12 chances that H₂ or CH₄ reacts at a collision with a metal were 1.6 decades off, too high in 12, which passes (rev-vdW-DF2 was 1.0 decades off, too high in 10, and passes). The 43 full layers' densities were 27% off, which misses. On metals the outcome was right for 42 of 43 molecules that react on heating, and 18 of 27 that leave whole, which misses. Another 5 of its slowest cases hadn't ended. No rate was checked for a precursor of Mo, Ru or Hf, on a native oxide, or for any precursor on a layer.", "In r²SCAN+rVV10, 39 bound states moved by 0.02 eV on average (1% of the binding), and by 0.2 eV at most. The tops of 34 fastest reactions moved by 0.11 eV (11% of the barrier): four were lower by 0.1 to 0.5 eV, and three were higher, the worst by 0.8 and 1.2 eV. Once a slower reaction's top fell by 0.5 eV, which made it the fastest. Both searches share their potentials and their rules for sites, so they can miss the same path.", "Outside the rates, energies are electronic ones, extrapolated to no smearing, with no zero-point, thermal or entropy terms and no spin–orbit coupling. They hold for this slab and coverage, and the slab's size wasn't varied for this case.", "The face is one ideal slab, without steps, defects or impurities other than any that its description names, and it carries one such molecule in each cell.", "These are calculated steps on ideal slabs, and no forecast of whether or where a film grows, even where the methods agree. A rule that we built on such steps called 22 of 50 published cases of selective deposition rightly (44%), where always saying “no selectivity” gets 25."], "binding": {"value": {"quantity": "adsorption energy, which is negative where it binds. With its sign turned it's the barrier to desorption, if none lies in the way of adsorption", "eV": {"r²SCAN+rVV10": -0.89, "optB88-vdW": -0.87, "rev-vdW-DF2": -0.68, "RPBE": 0.47}, "agreement": "The slab's 3 methods with dispersion agree on the sign, and span 0.21 eV, or 24% of r²SCAN+rVV10's value. RPBE, without dispersion, has the opposite sign to r²SCAN+rVV10."}, "relaxed_poses_above_the_lowest_in_r²SCAN+rVV10_eV": "0.00, 0.00, 0.03, 0.03, 0.03, 0.03. These are the relaxations' own energies, before any search for a lower magnetic state.", "held_by": "no bond or hydrogen bond, going by distances", "shortest_distances_Å": {"its H to the face's Cu": 2.23}, "states": {"the surface alone": {"bonded_neighbours_Å": {"Cu49": "9 Cu at 2.50 to 2.52", "Cu54": "9 Cu at 2.50 to 2.52"}, "bader_charges_e": {"Cu49": -0.03, "Cu54": -0.03}, "work_function_eV": 4.93, "d_band_centres_from_the_fermi_level_eV": {"Cu49": -2.64, "Cu54": -2.64}, "dipole_e_Å": 0.0}, "the free molecule": {"bonded_neighbours_Å": {"Si65": "N88 1.73, C66 1.87, C70 1.87, C75 1.91", "H90": "C87 1.10", "H95": "C89 1.10"}, "bader_charges_e": {"Si65": 2.99, "H90": -0.03, "H95": -0.03}, "homo_lumo_gap_eV": {"r²SCAN+rVV10": 4.62}}, "the bound molecule": {"bonded_neighbours_Å": {"Cu49": "9 Cu at 2.51 to 2.53", "Cu54": "9 Cu at 2.51 to 2.53", "Si65": "N88 1.74, C70 1.87, C66 1.87, C75 1.90", "H90": "C87 1.12", "H95": "C89 1.12"}, "bader_charges_e": {"Cu49": -0.01, "Cu54": -0.01, "Si65": 2.99, "H90": -0.03, "H95": -0.03, "sum over the atoms from the gas": 0.02}, "work_function_eV": 3.98, "dipole_e_Å": 0.47}}, "vibrations": {"method": "r²SCAN+rVV10, harmonic, with imaginary wavenumbers written as negative", "moving_atoms": "C8H21NSi", "zero_point_energy_less_the_reactants_eV": -0.05, "wavenumbers_per_cm": [3108, 3107, 3102, 3100, 3098, 3098, 3075, 3060, 3056, 3049, 3022, 3021, 3007, 3003, 2982, 2977, 2971, 2942, 2937, 2708, 2675, 1496, 1493, 1483, 1477, 1469, 1465, 1462, 1459, 1458, 1456, 1452, 1447, 1443, 1435, 1421, 1401, 1397, 1370, 1362, 1286, 1272, 1265, 1213, 1201, 1201, 1199, 1138, 1101, 1074, 1016, 1015, 1006, 949, 947, 945, 843, 824, 815, 785, 739, 691, 677, 630, 555, 402, 393, 378, 350, 347, 303, 295, 293, 266, 263, 249, 242, 235, 213, 196, 180, 174, 160, 140, 130, 82, 55, 40, 36, 30, 15, 12, 5]}, "positions_Å": "Cu49 -0.01 5.82 12.15; Cu54 1.25 8.00 12.15; Si65 1.94 6.15 17.21; C66 0.98 4.97 18.30; H67 1.59 4.67 19.15; H68 0.68 4.05 17.78; H69 0.08 5.44 18.69; C70 2.63 7.54 18.26; H71 1.83 8.11 18.72; H72 3.26 8.23 17.70; H73 3.25 7.13 19.06; C74 2.77 4.14 15.44; C75 3.36 5.23 16.35; C76 4.29 4.57 17.37; C77 4.15 6.21 15.49; H78 3.57 3.62 14.90; H79 2.20 3.39 15.99; H80 2.11 4.57 14.67; H81 3.76 3.84 17.99; H82 5.10 4.04 16.85; H83 4.75 5.31 18.03; H84 3.52 6.72 14.75; H85 4.64 6.99 16.09; H86 4.94 5.69 14.93; C87 1.04 8.11 15.42; N88 0.82 6.85 16.08; C89 -0.22 6.09 15.44; H90 1.40 7.97 14.37; H91 0.12 8.70 15.35; H92 1.80 8.71 15.94; H93 -0.41 5.15 15.96; H94 -1.16 6.66 15.38; H95 0.05 5.83 14.38"}, "reactions": [{"sort": "scission of one of its C–H bonds", "equation": "SiMe₂(tBu)(NMe₂) → C₈H₂₀NSi* + H*, by C–H scission", "reacting_bonds": {"where_the_path's_search_began": "at a C bonded to three H and one N, with the molecule's H brought to a Cu atom bonded to nine Cu, and its C to a Cu atom bonded to nine Cu", "bonds_to_break": ["C87–H90"], "pairs_that_the_search_drew_together": ["H90–Cu60", "C87–Cu59"]}, "outcome": "One saddle was found on the path. DFT relaxed another start to a lower form of the product than the path's end, and that gives the reaction energy. No way to it was joined.", "values": [{"quantity": "barrier, from the bound molecule to the highest saddle", "eV": {"r²SCAN+rVV10": 0.91, "optB88-vdW": 0.99, "rev-vdW-DF2": 0.92, "RPBE": 1.08}, "agreement": "The slab's 3 methods with dispersion span 0.08 eV, or 9% of r²SCAN+rVV10's value."}, {"quantity": "energy of the highest saddle, from the reactants apart", "eV": {"r²SCAN+rVV10": 0.02, "optB88-vdW": 0.12, "rev-vdW-DF2": 0.24, "RPBE": 1.55}, "agreement": "The slab's 3 methods with dispersion agree on the sign, and span 0.22 eV."}, {"quantity": "reaction energy with all the products on the surface, from the reactants apart", "eV": {"r²SCAN+rVV10": -0.38, "optB88-vdW": -0.2, "rev-vdW-DF2": -0.09, "RPBE": 1.26}, "agreement": "The slab's 3 methods with dispersion agree on the sign, and span 0.29 eV, or 76% of r²SCAN+rVV10's value. RPBE, without dispersion, has the opposite sign to r²SCAN+rVV10."}], "states": [{"state": "the path's start", "is": "a minimum", "energy_eV": -0.88, "lengths_Å": {"C87–H90": 1.12, "H90–Cu60": 3.23, "C87–Cu59": 3.25}, "bonded_neighbours_Å": {"Cu59": "9 Cu at 2.51 to 2.53", "Cu60": "9 Cu at 2.49 to 2.52", "C87": "H92 1.09, H91 1.10, H90 1.12, N88 1.44", "H90": "C87 1.12"}, "bader_charges_e": {"Cu59": 0.0, "Cu60": -0.03, "C87": 0.4, "H90": -0.04, "sum over the atoms from the gas": 0.02}, "work_function_eV": 3.99, "dipole_e_Å": 0.46}, {"state": "the saddle", "is": "a saddle", "energy_eV": 0.02, "lengths_Å": {"C87–H90": 2.12, "H90–Cu60": 1.75, "C87–Cu59": 2.79}, "imaginary_wavenumber_per_cm": 47, "bonded_neighbours_Å": {"Cu59": "H90 1.71, 9 Cu at 2.51 to 2.55", "Cu60": "H90 1.75, 9 Cu at 2.51 to 2.54", "C87": "H92 1.08, H91 1.09, N88 1.32", "H90": "Cu59 1.71, Cu60 1.75, Cu64 1.79"}, "bader_charges_e": {"Cu59": 0.08, "Cu60": 0.05, "C87": 0.55, "H90": -0.28, "sum over the atoms from the gas": 0.11}, "work_function_eV": 2.78, "dipole_e_Å": 1.05, "other_bonds_since_the_reactants": "Cu64–H90 formed"}, {"state": "the path's end", "is": "a minimum", "energy_eV": -0.26, "lengths_Å": {"C87–H90": 3.06, "H90–Cu60": 1.7, "C87–Cu59": 2.21}, "bonded_neighbours_Å": {"Cu59": "H90 1.74, C87 2.21, 9 Cu at 2.45 to 2.71", "Cu60": "H90 1.70, 9 Cu at 2.50 to 2.57", "C87": "H92 1.09, H91 1.11, N88 1.41, Cu59 2.21", "H90": "Cu64 1.69, Cu60 1.70, Cu59 1.74"}, "bader_charges_e": {"Cu59": 0.2, "Cu60": 0.09, "C87": 0.2, "H90": -0.31, "sum over the atoms from the gas": -0.39}, "work_function_eV": 3.67, "dipole_e_Å": 0.61, "other_bonds_since_the_reactants": "Cu59–H90 and Cu64–H90 formed"}, {"state": "the products together on the surface", "bonded_neighbours_Å": {"Cu59": "C87 2.13, 9 Cu at 2.53 to 2.67", "Cu60": "H90 1.73, 9 Cu at 2.50 to 2.54", "C87": "H91 1.09, H92 1.09, N88 1.39, Cu59 2.13", "H90": "Cu57 1.73, Cu60 1.73, Cu61 1.73"}, "bader_charges_e": {"Cu59": 0.08, "Cu60": 0.1, "C87": 0.31, "H90": -0.32}, "work_function_eV": 3.65, "dipole_e_Å": 0.63}], "vibrations_at_its_top": {"method": "r²SCAN+rVV10, harmonic, with imaginary wavenumbers written as negative", "moving_atoms": "C8H21NSi", "zero_point_energy_less_the_reactants_eV": -0.16, "wavenumbers_per_cm": [3239, 3133, 3106, 3102, 3100, 3094, 3079, 3076, 3067, 3060, 3058, 3052, 3043, 3022, 3021, 3014, 2988, 2977, 2960, 2907, 1527, 1497, 1495, 1486, 1476, 1472, 1468, 1461, 1458, 1452, 1450, 1447, 1444, 1429, 1409, 1379, 1375, 1370, 1279, 1270, 1265, 1221, 1203, 1198, 1117, 1109, 1076, 1024, 1015, 979, 953, 950, 945, 897, 849, 826, 814, 791, 780, 747, 689, 684, 651, 627, 563, 542, 424, 406, 393, 366, 346, 320, 311, 301, 279, 262, 252, 242, 215, 207, 203, 178, 167, 160, 132, 109, 64, 58, 42, 22, 14, -13, -54]}, "positions_Å": {"the saddle": "Cu59 7.55 1.47 12.20; Cu60 6.28 3.64 12.18; Cu64 8.80 3.64 12.17; Si65 8.15 3.54 16.91; C66 8.75 2.81 18.52; H67 8.46 3.46 19.35; H68 9.84 2.71 18.56; H69 8.31 1.83 18.70; C70 6.33 3.92 16.99; H71 5.75 3.05 17.33; H72 5.93 4.25 16.03; H73 6.16 4.73 17.71; C74 10.51 4.71 15.83; C75 9.15 5.07 16.44; C76 9.38 5.90 17.71; C77 8.35 5.92 15.44; H78 11.07 5.62 15.61; H79 11.12 4.09 16.49; H80 10.40 4.18 14.88; H81 10.02 5.38 18.43; H82 9.88 6.84 17.45; H83 8.45 6.16 18.22; H84 8.10 5.35 14.54; H85 7.43 6.30 15.87; H86 8.95 6.77 15.11; C87 7.33 1.77 14.96; N88 8.33 2.19 15.73; C89 9.60 1.49 15.58; H90 7.52 2.88 13.16; H91 7.40 0.80 14.48; H92 6.36 2.24 15.02; H93 10.26 1.72 16.42; H94 9.44 0.41 15.53; H95 10.09 1.80 14.65", "the products together on the surface": "Cu57 5.03 5.82 12.18; Cu59 7.53 1.46 12.36; Cu60 6.28 3.65 12.18; Cu61 7.54 5.83 12.18; Si65 9.26 0.59 16.10; C66 11.08 0.85 15.78; H67 11.67 0.14 16.36; H68 11.43 1.85 16.02; H69 11.29 0.66 14.72; C70 8.72 -1.09 15.52; H71 9.40 -1.85 15.90; H72 8.76 -1.15 14.42; H73 7.70 -1.36 15.82; C74 9.38 2.11 18.52; C75 8.85 0.79 17.95; C76 7.33 0.73 18.15; C77 9.50 -0.38 18.71; H78 8.89 2.97 18.07; H79 9.19 2.15 19.60; H80 10.46 2.21 18.38; H81 7.08 0.83 19.21; H82 6.83 1.55 17.62; H83 6.90 -0.21 17.80; H84 10.58 -0.38 18.60; H85 9.12 -1.35 18.38; H86 9.28 -0.30 19.78; C87 7.20 1.55 14.47; N88 8.34 1.82 15.21; C89 8.77 3.19 15.22; H90 6.29 5.10 13.13; H91 6.81 0.55 14.63; H92 6.43 2.31 14.56; H93 7.95 3.87 15.46; H94 9.59 3.35 15.92; H95 9.14 3.49 14.21"}}, {"sort": "scission of its Si–NMe₂ bond", "equation": "SiMe₂(tBu)(NMe₂) → SiMe₂(tBu)* + NMe₂*", "reacting_bonds": {"where_the_path's_search_began": "with only the ligand brought to a Cu atom bonded to nine Cu", "bonds_to_break": ["Si65–N88"], "pairs_that_the_search_drew_together": ["N88–Cu49"]}, "outcome": "One saddle was found on the path.", "values": [{"quantity": "barrier, from the bound molecule to the highest saddle", "eV": {"r²SCAN+rVV10": 2.05, "optB88-vdW": 2.13, "rev-vdW-DF2": 2.1, "RPBE": 2.99}, "agreement": "The slab's 3 methods with dispersion span 0.08 eV, or 4% of r²SCAN+rVV10's value."}, {"quantity": "energy of the highest saddle, from the reactants apart", "eV": {"r²SCAN+rVV10": 1.16, "optB88-vdW": 1.27, "rev-vdW-DF2": 1.42, "RPBE": 3.46}, "agreement": "The slab's 3 methods with dispersion agree on the sign, and span 0.26 eV, or 22% of r²SCAN+rVV10's value. RPBE, without dispersion, has the same sign as r²SCAN+rVV10."}, {"quantity": "reaction energy with all the products on the surface, from the reactants apart", "eV": {"r²SCAN+rVV10": -0.52, "optB88-vdW": -0.15, "rev-vdW-DF2": -0.04, "RPBE": 2.12}, "agreement": "The slab's 3 methods with dispersion agree on the sign, and span 0.48 eV, or 92% of r²SCAN+rVV10's value. RPBE, without dispersion, has the opposite sign to r²SCAN+rVV10."}], "states": [{"state": "the saddle", "is": "a saddle", "energy_eV": 1.16, "lengths_Å": {"Si65–N88": 2.56, "N88–Cu49": 1.99}, "imaginary_wavenumber_per_cm": 160, "bonded_neighbours_Å": {"Cu49": "N88 1.99, 9 Cu at 2.52 to 2.60", "Si65": "C70 1.89, C66 1.93, C75 1.96, Cu64 2.65", "N88": "C89 1.45, C87 1.46, Cu49 1.99"}, "bader_charges_e": {"Cu49": 0.2, "Si65": 2.26, "N88": -1.06, "sum over the atoms from the gas": -0.28}, "work_function_eV": 3.97, "dipole_e_Å": 0.47, "other_bonds_since_the_reactants": "Cu64–Si65 formed"}, {"state": "the path's end", "is": "a minimum", "energy_eV": -0.52, "lengths_Å": {"Si65–N88": 5.15, "N88–Cu49": 2.02}, "bonded_neighbours_Å": {"Cu49": "N88 2.02, 9 Cu at 2.50 to 2.61", "Si65": "C70 1.90, C66 1.90, C75 1.95, Cu63 2.46, Cu64 2.77, Cu59 2.80", "N88": "C87 1.46, C89 1.46, Cu49 2.02, Cu54 2.02"}, "bader_charges_e": {"Cu49": 0.19, "Si65": 2.1, "N88": -1.09, "sum over the atoms from the gas": -0.49}, "work_function_eV": 3.87, "dipole_e_Å": 0.52, "other_bonds_since_the_reactants": "Cu54–N88, Cu59–Si65, Cu63–Si65 and Cu64–Si65 formed"}]}], "rates": {"about": "Rates are by transition-state theory, from each named method's energies on r²SCAN+rVV10's structures, with a value for each temperature. The spread is the range of the methods' logarithms. rev-vdW-DF2 and optB88-vdW are close kin, so their agreement shows little. Gases are ideal, with their translation, rigid rotation, symmetry number and spin. Calculated vibrations are r²SCAN+rVV10's harmonic ones, of the whole molecule and of the surface's light atoms that it engages. A small imaginary one counts as real, and any under 50 cm⁻¹ is raised to that. Estimated vibrations come from a rule of ours, which turns a gas's rigid motions into soft vibrations and is fitted to calculated ones, so their prefactors are only typical ones. On 919 calculated states, most of them outside that fit, it misses the free energy's thermal part by 12% on average (about 13-fold in a rate at 280 °C), and by far more with bulky ligands, so it's shifted to match a like calculated state where there is one. Every site is taken to cover 0.2 nm², to match the calculated one, to ignore its neighbours and to trap each molecule that strikes it while it's empty. Desorption follows from that by detailed balance. “At once” marks a constant over kT/h, about 10¹³ s⁻¹, where this theory fails and no spread is given. A reaction's rate is how fast an unreacted site is converted for good, if that were its only reaction. A product can fall back until its by-product leaves, or until a further step uses it up, which is assumed to take a second. Only the time that a site spends unreacted is counted, so a rate can exceed that step's. An H atom that splits off an arriving molecule on a metal is assumed not to return. The rate includes the wait for a molecule, so it can't exceed the collisions, and methods that all reach that limit may still differ on the barrier. Tunnelling, other conformers and a weakly bound molecule's free gliding are left out, so the spread isn't the whole error. These are single steps on an ideal face, and not rates of growth.", "celsius": [150, 250, 350, 450], "gas_pressure_Pa": 10, "log10_collisions_with_a_site_per_second": [4.3, 4.3, 4.2, 4.2], "the_whole_molecule": {"vibrations": "calculated", "entropy_of_adsorption_J_per_mol_K_at_250_C_and_1_bar": -179, "desorption": {"log10_prefactor_per_second_at_250_C": 17.4, "arrhenius_activation_energy_eV_at_250_C": {"r²SCAN+rVV10": 0.84, "rev-vdW-DF2": 0.63, "optB88-vdW": 0.82}, "log10_rate_constant_per_second": {"r²SCAN+rVV10": [7.3, 9.3, 10.5, 11.5], "rev-vdW-DF2": [9.8, 11.3, 12.2, 12.9], "optB88-vdW": [7.6, 9.5, 10.7, 11.6], "spread": [2.5, 2.0, 1.7, 1.4]}}, "log10_share_of_sites_taken_if_it_did_not_react": {"r²SCAN+rVV10": [-3.0, -5.0, -6.3, -7.3], "rev-vdW-DF2": [-5.5, -7.0, -8.0, -8.7], "optB88-vdW": [-3.2, -5.2, -6.5, -7.4], "spread": [2.5, 2.0, 1.7, 1.4]}}, "reactions": [{"equation": "SiMe₂(tBu)(NMe₂) → C₈H₂₀NSi* + H*, by C–H scission", "note": "By r²SCAN+rVV10 at 150 °C its H could return within a second, so its rate holds only if that H is carried off.", "vibrations": "calculated", "over_its_transition_state_from_the_bound_molecule": {"log10_prefactor_per_second_at_250_C": 11.7, "arrhenius_activation_energy_eV_at_250_C": {"r²SCAN+rVV10": 0.81, "rev-vdW-DF2": 0.82, "optB88-vdW": 0.89}, "log10_rate_constant_per_second": {"r²SCAN+rVV10": [2.1, 3.9, 5.2, 6.1], "rev-vdW-DF2": [2.0, 3.8, 5.1, 6.0], "optB88-vdW": [1.1, 3.2, 4.5, 5.5], "spread": [1.0, 0.7, 0.7, 0.6]}}, "log10_reverse_rate_constant_per_second": {"r²SCAN+rVV10": [7.1, 8.1, 8.8, 9.3], "rev-vdW-DF2": [8.0, 8.8, 9.4, 9.8], "optB88-vdW": [8.2, 8.9, 9.5, 9.9], "spread": [1.1, 0.8, 0.7, 0.6]}, "log10_chance_that_a_colliding_molecule_reacts_before_it_leaves": {"r²SCAN+rVV10": [-5.2, -5.3, -5.4, -5.4], "rev-vdW-DF2": [-7.8, -7.5, -7.1, -6.9], "optB88-vdW": [-6.4, -6.3, -6.2, -6.1], "spread": [2.6, 2.2, 1.7, 1.5]}, "log10_rate_per_site_per_second_if_it_were_the_only_reaction": {"r²SCAN+rVV10": [-0.9, -1.1, -1.1, -1.2], "rev-vdW-DF2": [-3.5, -3.2, -2.9, -2.7], "optB88-vdW": [-2.1, -2.0, -2.0, -1.9], "spread": [2.6, 2.1, 1.8, 1.5]}}, {"equation": "SiMe₂(tBu)(NMe₂) → SiMe₂(tBu)* + NMe₂*", "note": "By r²SCAN+rVV10 at 450 °C its product mostly falls back, so its rate rests on the assumed further step, and would be higher if that is quicker, as when its parts move apart on the metal or one of them desorbs.", "vibrations": "calculated and estimated", "over_its_transition_state_from_the_bound_molecule": {"log10_prefactor_per_second_at_250_C": 11.7, "log10_rate_constant_per_second": {"r²SCAN+rVV10": [-12.2, -7.6, -4.5, -2.3], "rev-vdW-DF2": [-12.7, -8.1, -4.9, -2.6], "optB88-vdW": [-13.2, -8.4, -5.2, -2.8], "spread": [1.0, 0.8, 0.7, 0.5]}}, "log10_rate_per_site_per_second_if_it_were_the_only_reaction": {"r²SCAN+rVV10": [-15.2, -12.6, -10.9, -10.9], "rev-vdW-DF2": [-18.2, -15.1, -14.2, -14.2], "optB88-vdW": [-16.4, -13.7, -13.2, -13.4], "spread": [3.0, 2.5, 3.3, 3.3]}}]}, "run_times": ["placing of the adsorbate's starts, by geometry alone: 8 s on 4 vCPUs (AMD EPYC).", "relaxations with a learned potential, and not DFT, 2 runs (95 atoms): 1 to 36 s each on one shared H100.", "anneals by molecular dynamics, and relaxations with a learned potential, and not DFT, 3 runs (95 atoms): 21 to 50 s each on one shared H100.", "search for poses with the learned potential PET-MAD-S 1.6.0 and D3 (95 atoms): 1,268 s on 16 vCPUs (Intel Xeon).", "r²SCAN+rVV10 relaxation, with the learned potential PET-MAD choosing the steps, 10 runs (64 to 95 atoms): 88 to 1,676 s each on 16 vCPUs (AMD EPYC, Intel Xeon).", "r²SCAN+rVV10 single point, with a search for lower electronic states, 11 runs (64 to 95 atoms): 512 to 2,051 s each on 16 vCPUs (AMD EPYC, Intel Xeon).", "r²SCAN+rVV10 relaxation of a molecule in the DFT code, with the learned potential PET-MAD choosing the steps (31 atoms): 48 s on 8 vCPUs (AMD EPYC).", "r²SCAN+rVV10 single point of a molecule in the DFT code, with a search for lower electronic states (31 atoms): 47 s on 8 vCPUs (AMD EPYC).", "search for the step's paths with the learned potential PET-MAD and D3(BJ), 2 runs (95 atoms): 1,427 to 2,986 s each on 16 vCPUs (Intel Xeon).", "r²SCAN+rVV10 search for saddles and their ends in the DFT code, with the learned potential PET-MAD choosing the steps, 2 runs (95 atoms): 6,431 to 8,254 s each on 32 vCPUs (Intel Xeon).", "rev-vdW-DF2 single point of a molecule in the DFT code, with a search for lower electronic states (31 atoms): 50 s on 8 vCPUs (Intel Xeon).", "optB88-vdW single point of a molecule in the DFT code, with a search for lower electronic states (31 atoms): 55 s on 8 vCPUs (Intel Xeon).", "RPBE single point of a molecule in the DFT code, with a search for lower electronic states (31 atoms): 28 s on 8 vCPUs (Intel Xeon).", "rev-vdW-DF2 single point, with a search for lower electronic states, 3 runs (64 to 95 atoms): 217 to 505 s each on 16 vCPUs (AMD EPYC, Intel Xeon).", "optB88-vdW single point, with a search for lower electronic states, 3 runs (64 to 95 atoms): 224 to 382 s each on 16 vCPUs (AMD EPYC).", "RPBE single point, with a search for lower electronic states, 3 runs (64 to 95 atoms): 202 to 366 s each on 16 vCPUs (AMD EPYC).", "rev-vdW-DF2 single points on 3 structures in the DFT code, with a search for lower electronic states, 2 runs (95 atoms): 1,085 to 2,067 s each on 16 vCPUs (AMD EPYC).", "optB88-vdW single points on 3 structures in the DFT code, with a search for lower electronic states, 2 runs (95 atoms): 1,419 to 1,438 s each on 16 vCPUs (AMD EPYC, Intel Xeon).", "RPBE single points on 3 structures in the DFT code, with a search for lower electronic states, 2 runs (95 atoms): 1,434 to 3,766 s each on 16 vCPUs (Intel Xeon).", "r²SCAN+rVV10 force constants by finite differences in the DFT code, 12 runs (95 atoms): 2,497 to 9,683 s each on 16 vCPUs (AMD EPYC, Intel Xeon).", "r²SCAN+rVV10 force constants by finite differences in the DFT code (31 atoms): 2,394 s on 8 vCPUs (Intel Xeon)."]}